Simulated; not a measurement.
{"subject": "Diffusion of one Mo adatom on Ag(111) under 1.5% of biaxial tension", "series": ["Adatoms on Ag(111) under 1.5% of biaxial tension, in which the adatom changes", "Mo adatoms on Ag(111), under strain, in which the biaxial strain changes"], "substrate": "The cell has Ag₆₄ and one adatom, in 11.70 × 11.70 Å at 60°, and is 22.6 Å high. It was cut from the fcc crystal (a = 4.077 Å in r²SCAN+rVV10), with close-packed rows along x, and its lowest 32 atoms are held. The clean slab was relaxed in each semilocal method, also from one random shake, which found nothing lower by over 0.02 eV. No other reconstruction was tried, whatever the real face does.", "method": {"r²SCAN+rVV10": "Plane-wave PAW in the DFT code, with a cutoff of 450 eV (the middle of a smooth one), 3 × 3 k-points centred on Γ, Gaussian smearing of 0.15 eV extrapolated to zero, and a dipole correction. Spin is collinear, with a free moment. Each site and saddle is converged to 0.03 eV/Å on DFT's own forces, and each saddle's DFT curvature along its path is negative or nearly zero, unless a doubt says otherwise. Forces had an SCF tolerance of 1e-6 eV an atom, which is looser than the default. Each energy had the default, and the program's search for lower electronic states.", "PBEsol": "Converged in the same way at its own lattice constant (-0.6%), with a cutoff of 420 eV. Its points began at r²SCAN+rVV10's, and it had no search of its own for other sites or paths.", "RPBE": "Converged in the same way at its own lattice constant (+3.3%), with a cutoff of 420 eV. Its points began at r²SCAN+rVV10's, and it had no search of its own for other sites or paths.", "search": "The learned potential PET-MAD-S v1.6.0 and then PET-OMat-S v1.0.0, corrected to this case's 16 r²SCAN+rVV10 points, proposed the structures. From 6 unlike places it found 2 sites and traced 1 path between sites, and 4 exchanges with one surface atom, of which DFT followed the lowest if it came within about 0.6 eV of the hops. Every energy here is DFT's, but which sites a saddle joins, and the stability of each point in other directions, rest on that corrected potential. An exchange that DFT didn't follow can still end far below the adatom's lowest site.", "left_out": "The energies have no zero-point or thermal part, and no spin–orbit coupling. The cell is neutral, and the surface has no defects but those named."}, "known_errors": ["No measurement on a strained, capped, alloyed or partly covered metal was compared. Against 87 measured barriers on flat faces, mostly of metals, r²SCAN+rVV10's median error is 26% (0.08 eV), more often too high than too low, which misses our mark of 20%. Between cases that share an adatom or a substrate and differ by over 0.1 eV, it has the right order in 169 of 186 pairs, with a mean error of 47% of the mean difference. The measurements have errors too, and those of different laboratories sometimes differ severalfold. On the 67 that all three have, the median errors are 25% in r²SCAN+rVV10, 26% in PBEsol and 19% in RPBE.", "Against 26 measured adsorption energies of metal atoms, nearly all on metals, r²SCAN+rVV10's median error is 26% (0.53 eV; always guessing the measured median gives 15%), and it binds too strongly in 21. That misses our mark of 10%.", "A harder search from other starts, begun on another potential, was made for 24 random cases of this sort. It changed none of 31 barriers by over 0.03 eV, and 2 more had a value in only one of the searches. Rearranged structures are only met by chance, and it met one over 0.1 eV below the usual search's lowest in 1 of those cases. In one its lowest site was 1.6 eV (20%) higher.", "In 15 random cases on flat metals, two more layers with a finer k-mesh and more vacuum changed barriers by a mean of 0.01 eV (2% of their mean size) and at most 0.03 eV, and adsorption energies by a mean of 0.04 eV (1% or less of their mean size) and at most 0.14 eV. In 1 case the larger cell gave no barrier. In one more the two cells' lowest sites were unlike structures, 2.8 eV apart.", "In 11 random cases on flat metals, a wider cell changed barriers by a mean of 0.01 eV (3% of their mean size) and at most 0.07 eV, and adsorption energies by a mean of 0.04 eV (1% of their mean size) and at most 0.11 eV. In one more the two cells' lowest sites were unlike structures, 1.1 eV apart."], "meanings": "An adsorption energy is from the clean slab and the free atom, and is negative where the atom binds. A barrier for hopping is the highest saddle on the lowest route that was found from the adatom's lowest site to a copy of it, less that site's energy. A structure counts as rearranged, and not as a site, if an atom of the slab has left its place, or if the adatom lies over 2 Å below where it would touch the slab from above (by covalent radii).", "energies_eV": {"barrier for hopping, in the easiest direction": {"r²SCAN+rVV10": 0.037, "PBEsol": 0.037, "RPBE": 0.028}, "adsorption energy": {"r²SCAN+rVV10": -1.957, "PBEsol": -2.228, "RPBE": -1.447}}, "agreement_between_methods": ["The barrier for hopping spans 0.009 eV among these 3 methods, or 26% of their mean size.", "The adsorption energy spans 0.781 eV among these 3 methods, or 42% of their mean size.", "They agree on the sign of each energy that more than one of them gives."], "rates_per_second": {"about": "At 25, 100, 250 and 400 °C, for crossing one copy of that saddle from the site that its barrier counts from, by transition-state theory with no tunnelling or recrossing. Every method takes r²SCAN+rVV10's prefactors, which treat the adatom alone, on a held slab, as a quantum harmonic oscillator. The prefactors haven't been checked against measurements, and an error of 0.1 eV in a barrier changes a rate 49-fold at 25 °C and 5.6-fold at 400 °C.", "hopping, in the easiest direction": {"prefactor": "1.2e12, 1.2e12, 1.2e12, 1.2e12 (from vibrations of 1.6, 1.6 and 3.5 THz at the site, and 2.2 and 3.6 THz across the saddle)", "note": "The barrier is under 3 kT from 25 °C in r²SCAN+rVV10, PBEsol and RPBE. The motion is then no longer by separate hops, and the rate is only a scale.", "r²SCAN+rVV10": "2.8e11, 3.8e11, 5.2e11, 6.3e11", "PBEsol": "2.8e11, 3.8e11, 5.2e11, 6.3e11", "RPBE": "4.0e11, 5.0e11, 6.4e11, 7.3e11", "fastest_over_slowest": "1.4, 1.3, 1.2, 1.2"}}, "routes_in_r²SCAN+rVV10": {"barrier for hopping, in the easiest direction": "Routes of this height span the whole plane. On the corrected potential one of them has 2 moves, of 1.7 and 1.6 Å, and advances by (-1.5, -2.5) Å."}, "sites_and_saddles_in_r²SCAN+rVV10": {"lowest site": {"place": "an fcc hollow (above no atom of the second layer)", "nearest_neighbours_A": "3 Ag at 2.83", "height_over_the_clean_slab's_outermost_atom_A": 2.21, "most_displaced_atom_of_the_slab": "Ag, by 0.05 Å", "adatom's_Bader_charge_e": 0.36, "adatom's_Hirshfeld_moment_muB": 4.67, "cell's_moment_muB": 5.12, "change_in_the_work_function_eV": -0.47, "atoms_around_the_adatom_A": "Mo 0.00 0.00 0.00; Ag 1.50 -0.87 -2.23; Ag 0.00 1.74 -2.23; Ag -1.51 -0.87 -2.23; Ag 2.91 1.68 -2.18; Ag 0.00 -3.36 -2.18; Ag -2.91 1.68 -2.18"}, "saddle of the hop": {"energy_over_the_lowest_site_eV": 0.037, "place": "a bridge", "nearest_neighbours_A": "2 Ag at 2.76, 1 Ag at 3.20, 1 Ag at 3.28", "height_over_the_clean_slab's_outermost_atom_A": 2.19, "most_displaced_atom_of_the_slab": "Ag, by 0.13 Å", "adatom's_Bader_charge_e": 0.36, "adatom's_Hirshfeld_moment_muB": 4.66, "cell's_moment_muB": 5.12, "change_in_the_work_function_eV": -0.46, "adatom's_rough_share_of_the_motion_along_the_path": 0.98, "atoms_around_the_adatom_A": "Mo 0.00 0.00 0.00; Ag -0.83 1.33 -2.27; Ag 0.74 -1.39 -2.27; Ag 2.08 1.20 -2.11; Ag -2.17 -1.25 -2.11; Ag 0.69 3.79 -2.18; Ag 3.63 -1.30 -2.18"}, "other site 1": {"energy_over_the_lowest_site_eV": 0.01, "place": "an hcp hollow (above an atom of the second layer)", "nearest_neighbours_A": "3 Ag at 2.83", "height_over_the_clean_slab's_outermost_atom_A": 2.22, "most_displaced_atom_of_the_slab": "Ag, by 0.05 Å", "adatom's_Bader_charge_e": 0.36, "adatom's_Hirshfeld_moment_muB": 4.67, "cell's_moment_muB": 5.12, "change_in_the_work_function_eV": -0.47, "atoms_around_the_adatom_A": "Mo 0.00 0.00 0.00; Ag -1.50 0.87 -2.23; Ag 0.00 -1.73 -2.23; Ag 1.51 0.87 -2.23; Ag -2.91 -1.68 -2.19; Ag 0.00 3.36 -2.19; Ag 2.92 -1.68 -2.19"}}, "clean_surface": {"work_function_eV": {"r²SCAN+rVV10": 4.48, "PBEsol": 4.55, "RPBE": 4.19}, "top_layer's_d_band_centre_from_the_Fermi_level_eV": {"r²SCAN+rVV10": {"Ag": -4.4}}}, "free_atom": {"moment_muB": {"r²SCAN+rVV10": 6.0, "PBEsol": 6.0, "RPBE": 6.0}}, "run_times": ["r²SCAN+rVV10 relaxation of a bulk metal in the DFT code (1 atoms): 8 s on 8 vCPUs (AMD EPYC).", "r²SCAN+rVV10 relaxation of a clean slab (64 atoms): 350 s on 16 vCPUs (AMD EPYC).", "search for sites and paths on the learned potential PET-MAD-S v1.6.0 (65 atoms): 352 s on 8 vCPUs (AMD EPYC).", "r²SCAN+rVV10 single points that steer the search in the DFT code, 6 runs (65 atoms): 15 to 36 s each on one H100.", "search for sites and paths on the learned potential PET-OMat-S v1.0.0, corrected to the DFT points so far, 3 runs (65 atoms): 54 to 126 s each on 8 vCPUs (AMD EPYC, Intel Xeon).", "r²SCAN+rVV10 points that settle a minimum, and its search for lower states, in the DFT code, 2 runs (65 atoms): 36 s each on one H100.", "r²SCAN+rVV10 points that settle a saddle, and its search for lower states, in the DFT code (65 atoms): 37 s on one H100.", "r²SCAN+rVV10 single point of a clean slab, with the search for lower states, in the DFT code (64 atoms): 531 s on 16 vCPUs (Intel Xeon 6975P-C).", "r²SCAN+rVV10 states of a free atom in the DFT code (1 atoms): 25 s on 8 vCPUs (AMD EPYC).", "r²SCAN+rVV10 single points for the adatom's vibrations in the DFT code, 2 runs (65 atoms): 34 to 38 s each on one H100.", "PBEsol relaxation of a bulk metal in the DFT code (1 atoms): 8 s on 8 vCPUs (AMD EPYC).", "PBEsol relaxation of a clean slab, 2 runs (64 atoms): 33 to 220 s each on 16 vCPUs (AMD EPYC, AMD EPYC 9755).", "PBEsol single point of a clean slab, with the search for lower states, in the DFT code (64 atoms): 341 s on 16 vCPUs (AMD EPYC 9755).", "PBEsol states of a free atom in the DFT code (1 atoms): 10 s on 8 vCPUs (AMD EPYC).", "PBEsol points that settle a minimum, and its search for lower states, in the DFT code, 2 runs (65 atoms): 25 to 26 s each on one H100.", "PBEsol points that settle a saddle, and its search for lower states, in the DFT code (65 atoms): 33 s on one H100.", "RPBE relaxation of a bulk metal in the DFT code (1 atoms): 8 s on 8 vCPUs (AMD EPYC).", "RPBE relaxation of a clean slab, 2 runs (64 atoms): 32 to 329 s each on 16 vCPUs (AMD EPYC, Intel Xeon 6975P-C).", "RPBE single point of a clean slab, with the search for lower states, in the DFT code (64 atoms): 416 s on 16 vCPUs (Intel Xeon).", "RPBE states of a free atom in the DFT code (1 atoms): 9 s on 8 vCPUs (AMD EPYC).", "RPBE points that settle a minimum, and its search for lower states, in the DFT code, 2 runs (65 atoms): 25 to 58 s each on one H100.", "RPBE points that settle a saddle, and its search for lower states, in the DFT code (65 atoms): 37 s on one H100."]}